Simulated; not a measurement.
{"formula": "Ca4Mg", "space_group": "C2/m", "property": "electric field gradients and quadrupole couplings", "method": {"name": "r²SCAN", "program": "dft", "known_error": "In our tests on 74 crystals, 83 quadrupole couplings of various elements lay typically 10% from the measured ones, and within 25% four times in five, though small ones can be far off."}, "notes": ["The gradients are for atoms at rest. Vzz is the tensor's principal value of largest size. A coupling is the size of eQVzz/h, for the isotope's tabulated quadrupole moment Q (Stone, IAEA, INDC(NDS)-0833, 2021). A site's number counts its element's sites in the structure's order."], "caution": "Some of these results are doubtful; see the notes after them.", "values": {"sites": {"Ca1": {"Vzz_1e21_V_per_m2": -0.51, "asymmetry": 0.61, "isotope": "43Ca", "quadrupole_coupling_size_MHz": 0.5, "highest_NQR_line_MHz": 0.103}, "Ca2": {"Vzz_1e21_V_per_m2": -0.48, "asymmetry": 0.25, "isotope": "43Ca", "quadrupole_coupling_size_MHz": 0.475, "highest_NQR_line_MHz": 0.101}, "Mg": {"Vzz_1e21_V_per_m2": -0.09, "asymmetry": 0.18, "Vzz_axis": "along b", "isotope": "25Mg", "quadrupole_coupling_size_MHz": 0.45, "highest_NQR_line_MHz": 0.134}}}, "structure": {"cell": {"a": 13.768, "b": 4.017, "c": 9.736, "beta": 134.07}, "sites": [["Ca", "4i", 0.2277, 0, 0.8078], ["Ca", "4i", 0.4204, 0, 0.6449], ["Mg", "2a", 0, 0, 0]], "relaxed_in": "r²SCAN", "starting_structure": "a calculated one from the Alexandria database"}, "ground_state": {"method": "r²SCAN", "program": "dft", "energy_above_hull_meV_per_atom": 24, "magnetic_order": "none"}, "notes_on_the_results": {"notes": ["At Ca1 and Ca2, a coarser mesh of k-points may change the gradient by up to a quarter, or by 0.04 × 10²¹ V/m² where it is small."]}, "run_times": {"this_property": ["r²SCAN single point with electric field gradients, 2 runs (5 atoms): 8 s (1,029 k-points) and 16 s (2,187 k-points) on 16 vCPUs (AMD EPYC)."]}}